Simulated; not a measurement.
{"formula": "LuCuAs2", "space_group": "P4/nmm", "property": "Seebeck coefficient against doping and temperature", "of": {"carriers": "holes"}, "method": {"name": "Boltzmann equation at a constant relaxation time, on HSE06's bands with spin–orbit coupling, as our own script fitted them to its levels and r²SCAN's", "program": "The DFT code and BoltzTraP2 26.3.1", "known_error": "In our tests on five undoped semimetals at 300 K, it had the wrong sign in two, and missed the measured coefficients by 8 to 79 μV/K, while it gave another, Fe₂VAl, a false gap of about 1 eV. In later tests with the DFT code on ScAs and WSi₂, whose bands overlap by over 1 eV, it had the right signs, and missed their small coefficients by up to 7 μV/K. Our only test on a doped crystal whose bands overlap by over 0.1 eV in r²SCAN was Cu₃SbSe₄, which is really a semiconductor, and there it missed measured coefficients by up to 370 μV/K."}, "notes": ["Each mass is that of one parabolic band with as many holes and the same conductivity or Seebeck coefficient. Those are of the holes alone, and count the undoped crystal's own among them.", "While one sign of carrier conducts, the coefficient depends on how the relaxation time changes with energy, and not on its length. The second set of values has scattering in proportion to the density of states, which in doped crystals missed measurements by more, nearly always falling short, and sometimes had the wrong sign. Among undoped semimetals it had the measured sign in CoSi, NbP, NbAs, TaAs and ScAs, but on r²SCAN's bands not in Fe₂VAl.", "Doping only moves the Fermi level in the static crystal's bands, which is crude at 10²¹ per cm³. Phonon drag and polarons are left out, and whether the crystal can be so doped or so heated isn't calculated."], "caution": "Some of these results are doubtful; see the notes after them.", "structure": {"origin_choice": 2, "cell": {"a": 3.835, "c": 9.731}, "sites": [["Lu", "2c", 0.25, 0.25, 0.2667], ["Cu", "2a", 0.75, 0.25, 0], ["As", "2b", 0.75, 0.25, 0.5], ["As", "2c", 0.25, 0.25, 0.8367]], "relaxed_in": "r²SCAN", "starting_structure": "a calculated one from the Materials Project"}, "values": {"seebeck_coefficient_microvolt_per_K": null}, "ground_state": {"method": "r²SCAN", "program": "dft", "energy_above_hull_meV_per_atom": 6, "magnetic_order": "none"}, "notes_on_the_results": {"notes": ["The interpolation misses further points by about 29 meV, which is more than our check allows. So the figures are only a guide, and aren't counted as this crystal's values.", "The bands are r²SCAN's, corrected by a fit to HSE06's own levels at 52 k-points. Near the edges the fit misses a point that is left out of it by about 6 meV, on average.", "The bands have an overlap of 1.28 eV, against an overlap of 1.17 eV in r²SCAN with spin–orbit coupling. A narrow gap or an overlap can change much with the method, and these results with it.", "Within 0.3 eV of their top, the valence bands have maxima at Z (one valley), at a point near k = (0, 0, 0.22) (2 valleys, 0.02 eV lower), at a point near k = (0, 0, 0.11) (2 valleys, 0.26 eV lower) and at Z (one valley, 0.26 eV lower). Here k is in the reciprocal axes of the conventional cell. Valleys with a barrier of under 15 meV between them count as one.", "BoltzTraP2 interpolated the bands from 683 k-points that symmetry leaves distinct, and misses further points in and around the overlap by about 29 meV.", "If the real crystal has a gap, even HSE06 may leave it too narrow or closed, since the structure was relaxed without one, which can move the bonds that set it.", "The undoped crystal's own electrons and holes change the coefficient by 10 μV/K or more up to 10²¹ per cm³ at 300 K, up to 10²¹ at 600 K and up to 10²¹ at 900 K, and the second set's often at heavier doping and lower temperature too. Those values, of which some even have their sign reversed, hang on the overlap, and on giving electrons and holes the same relaxation time.", "The undoped values hang on the overlap, and the coefficient above all on the assumption that electrons and holes have the same relaxation time.", "The values without an axis are for grains of all orientations side by side. It can conduct under 5% as well along c as it does at best, so the coefficient there is of little use, and a few carriers of the other sign can set it.", "No doping that was calculated gives the coefficient the carriers' own sign, so they have no power factor."]}, "run_times": {"this_property": ["r²SCAN+SOC single point with band energies, 12 runs (8 atoms, 384 k-points): from 15 s (bands at 10 k-points) to 32 s (bands at 40 k-points) on 16 vCPUs (AMD EPYC), summing to 5.2 min.", "Gaussian-process model of a hybrid's correction to the bands, 4 runs: 1 to 2 s each on 4 vCPUs (Intel Xeon), summing to 6 s.", "HSE06+SOC single point with band energies, 4 runs (8 atoms, 36 k-points, light settings): from 58 s (bands at 9 k-points) to 67 s (bands at 12 k-points) on 16 vCPUs (AMD EPYC), summing to 4.2 min.", "BoltzTraP2, band interpolation and Boltzmann transport (8 atoms, 10 bands, 683 irreducible k-points): 17 s on 4 vCPUs (Intel Xeon).", "BoltzTraP2, band interpolation and search for valleys (8 atoms, 10 bands, 683 irreducible k-points): 14 s on 4 vCPUs (Intel Xeon).", "Together these used 2.6 vCPU-hours."]}}